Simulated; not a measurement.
{"material": "amorphous Sb₁₇Te₄₇Se₃₆", "family": "infrared chalcogenide glasses", "design": {"base": "Te", "second": "Se", "second_percent": 36, "third": "Sb", "third_percent": 17, "fourth": null, "fourth_percent": 0}, "nominal_atomic_percent": {"Sb": 17.0, "Se": 36.0, "Te": 47.0}, "method": "One cell of this glass. A learned potential (a NEP) made a melt of about 100 atoms at 1400 K. The DFT code then cooled it on r²SCAN+rVV10's own forces, from 1200 to 300 K at 14 K/ps under 0.3 GPa, at Γ, with large-core PAW datasets, a cutoff of 300 eV, a smearing of 0.15 eV, steps of 10 fs and a loose convergence of the electrons. It then relaxed the atoms and the volume at 0 K, with its usual datasets. One cell's values scatter about the glass's. The load was chosen to bring six trial glasses near their measured densities when a learned potential cooled them. So fast a quench leaves more disorder than a real glass has, and the composition may really crystallise or unmix. The DFT code calculated the cells in r²SCAN+rVV10 at Γ, without spin. A cell counts as relaxed if no force is over 0.15 eV/Å. A learned potential proposes how the ions follow a strain or a field, and directions in which it slides are pinned. That can leave one cell's modulus a fifth too high. The moduli are Voigt's averages, an upper bound. Neighbours are counted within 0.4 Å of the sum of their covalent radii but not across four-membered rings, and their means are over the atoms. The mean bond length averages each kind of bond's median. The formation energy is from the elements' crystals, in the same build and at the same cutoff but on their own k-meshes, with no correction. The electrons' responses are plain r²SCAN's. ε∞ and the Born charges are by perturbation theory, on a shifted 2×2×2 mesh. The spectrum is the DFT code's, of independent electrons on a 2×2×2 mesh, with the empty bands raised by HSE06's shift. Tauc's line is fitted where α is 100,000 to 400,000 per cm. The index is at 1550 nm, from that spectrum alone. The index leaves out the defects' absorption, below the Tauc gap or under 0.25 eV in r²SCAN. From that cut up to the foot of the range of Tauc's fit, or to 0.2 eV above the cut if that is higher, ε₂ is capped by a curve of Tauc's form, (1 − cut/E)², which is scaled to meet the spectrum there, so that ε₂ falls to zero with no step. That shape is a choice. The cut, and the share of ε₂ that the cap keeps, are the whole glass's. A nearly gapless cell's index can be a fifth from the others'. In plain r²SCAN this cell's gap is 0.73 eV at Γ, but 0.56 eV on the spectrum's mesh, so a gap at Γ overstates its band gap.", "check_against_measurements": "None of these values has been checked against measurements.", "atoms_in_the_cell": {"Sb": 18, "Se": 37, "Te": 48}, "density_g_per_cm3": 5.27, "youngs_modulus_gpa": null, "mean_coordination": 2.388, "mean_bond_length_angstrom": 2.699, "formation_energy_ev_per_atom": 0.004, "static_dielectric_constant": 26.534, "refractive_index": 3.806, "tauc_gap_ev": 0.916, "bulk_modulus_gpa": null, "shear_modulus_gpa": null, "electronic_dielectric_constant": 13.208, "hse06_gap_between_levels_at_gamma_ev": 1.055, "failures": [], "structure_relaxed_by_dft": {"cubic_cell_side_angstrom": 15.243, "positions_angstrom": {"Sb": [[12.378, 13.562, 4.337], [8.982, 1.608, 8.277], [14.797, 7.453, 6.503], [12.554, 15.107, 8.121], [14.913, 4.859, 12.915], [9.939, 12.064, 1.907], [11.835, 2.954, 1.369], [8.154, 3.223, 1.072], [11.859, 2.551, 11.178], [5.331, 4.017, 8.06], [3.1, 13.048, 4.302], [12.141, 10.129, 6.663], [3.021, 9.81, 9.0], [3.072, 0.165, 7.552], [5.543, 12.388, 7.246], [3.672, 7.648, 12.799], [5.961, 14.591, 10.024], [3.512, 2.248, 11.036]], "Se": [[13.872, 9.091, 8.307], [12.968, 11.417, 13.084], [6.855, 2.896, 4.904], [14.29, 4.524, 4.276], [5.668, 0.254, 7.549], [13.572, 12.437, 6.355], [5.681, 13.692, 13.511], [9.184, 14.399, 9.221], [2.934, 3.163, 8.589], [12.872, 0.887, 5.662], [1.024, 2.275, 11.74], [6.577, 10.821, 0.044], [2.904, 12.752, 7.283], [10.187, 3.937, 14.827], [3.347, 14.919, 10.538], [12.053, 11.142, 3.02], [9.897, 3.005, 3.125], [6.682, 1.608, 10.972], [1.428, 7.411, 11.434], [0.21, 9.068, 14.606], [3.86, 12.77, 1.627], [15.023, 12.454, 9.959], [13.084, 8.334, 4.807], [7.52, 6.752, 3.939], [5.674, 12.681, 4.692], [2.855, 6.399, 15.01], [9.853, 12.568, 13.461], [14.958, 0.626, 8.598], [12.297, 5.885, 10.449], [13.522, 2.782, 13.91], [11.042, 5.75, 7.62], [12.368, 0.017, 11.464], [12.718, 6.319, 12.778], [4.883, 10.063, 10.879], [5.091, 9.657, 7.457], [10.234, 10.758, 14.936], [11.546, 2.391, 8.491]], "Te": [[1.722, 10.805, 0.614], [14.372, 4.236, 10.212], [1.177, 9.76, 6.134], [7.195, 14.739, 2.214], [5.948, 1.13, 13.614], [4.846, 4.401, 4.025], [9.89, 7.646, 3.977], [8.857, 7.367, 15.173], [0.117, 14.923, 11.01], [7.602, 12.491, 12.277], [13.604, 5.996, 0.867], [11.978, 9.717, 11.501], [8.517, 10.324, 3.648], [0.597, 3.625, 6.054], [3.517, 9.454, 4.714], [6.964, 6.011, 1.464], [11.475, 0.125, 0.951], [5.525, 5.91, 10.106], [10.859, 4.946, 5.14], [0.274, 1.354, 14.868], [7.171, 8.847, 13.676], [8.449, 4.311, 6.386], [8.884, 13.154, 6.769], [2.792, 8.728, 2.119], [3.661, 4.015, 14.471], [9.626, 8.105, 7.884], [6.13, 9.724, 2.24], [3.401, 0.645, 4.597], [3.019, 14.664, 0.149], [8.884, 0.313, 0.074], [5.194, 1.212, 1.384], [14.779, 13.83, 2.752], [3.504, 10.475, 13.088], [4.549, 6.031, 6.256], [8.164, 4.996, 10.658], [2.462, 6.976, 9.1], [6.324, 4.305, 13.833], [0.56, 5.026, 2.196], [11.315, 11.512, 9.471], [15.015, 1.319, 2.433], [13.604, 8.721, 1.092], [0.139, 11.203, 12.159], [8.687, 10.766, 9.0], [0.313, 0.913, 5.413], [9.24, 7.498, 10.609], [9.678, 0.658, 11.639], [0.41, 13.667, 13.913], [9.175, 0.541, 5.672]]}}, "notes_on_the_results": {"why_null": "Values of youngs_modulus_gpa, bulk_modulus_gpa and shear_modulus_gpa that aren't known to be sound are left out."}, "run_times": ["melt and quench on a learned NEP in LAMMPS, and an anneal on PET-MAD-S 1.6, of which only 4 hot melts are used here, 6 runs (97 to 103 atoms): 973 to 1,121 s each on 4 vCPUs (AMD EPYC).", "r²SCAN+rVV10 dynamics in the DFT code, for one of a quench's four stages, 16 runs (97 to 103 atoms): 179 to 260 s each on one H100.", "r²SCAN+rVV10 relaxation, 4 runs (97 to 103 atoms): 138 to 414 s each on 8 vCPUs (AMD EPYC).", "r²SCAN optical spectrum and HSE06 levels in the DFT code, 4 runs (97 to 103 atoms): 151 to 448 s each on 16 vCPUs (AMD EPYC, Intel Xeon).", "r²SCAN+rVV10 elastic constants in the DFT code, with the ions' moves proposed by the learned potential PET-MAD-S 1.6, 4 runs (97 to 103 atoms): 305 to 466 s each on 16 vCPUs (AMD EPYC, Intel Xeon).", "r²SCAN response to a field in the DFT code, 4 runs (97 to 103 atoms): 25 to 40 s each on one H100.", "r²SCAN+rVV10 force constants in the DFT code, with no result: 127 s on 16 vCPUs (Intel Xeon).", "r²SCAN+rVV10 force constants in the DFT code, along moves proposed by the learned potential PET-MAD-S 1.6, 3 runs (97 to 103 atoms): 178 to 391 s each on 16 vCPUs (Intel Xeon)."]}